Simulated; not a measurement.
{"formula": "Lu3IrO7", "space_group": "P2_1/m", "property": "relaxed structure and formation energy", "method": {"name": "r²SCAN", "program": "The DFT code, and the DFT code for spin–orbit coupling, in r²SCAN's locally collinear form", "known_error": "On oxides and halides in our tests, it missed measured formation enthalpies by 0.07 eV per atom and volumes by 1% on average. Its competing phases and elements may have used any of our builds. Put on one zero, their energies agreed within 0.13 meV per atom in nine of ten, but about one magnetic run in fifty ended in another state."}, "notes": ["The values with spin–orbit coupling rest on a further run, with no atom moved and the spins started along c. All the others leave it out.", "The hull is built from a list of measured and predicted phases of these elements, in the same method. Most of those were relaxed by a learned potential and then loosely by DFT, which in a few left the potential's cell as it was.", "In our tests the cohesive energies of 22 transition metals missed by 0.4 eV per atom on average, and a compound carries its elements' errors in proportion.", "A label such as Lu1 counts that element's sites, in the structure's order.", "The formation energy is relative to hcp Lu (ferromagnetic in r²SCAN, unlike the real metal; the moments lower that metal by about 25 meV per Lu atom), fcc Ir and O₂ molecules.", "Its gap is called direct or indirect in the zone of the magnetic cell, which is twice as large as the crystal's primitive cell and folds its bands.", "The magnetic orders were compared without spin–orbit coupling, which is strong on Ir, and can change which is lowest.", "r²SCAN can choose the wrong magnetic order, or give one to a crystal that really has none."], "caution": "Some of these results are doubtful; see the notes after them.", "structure": {"cell": {"a": 6.183, "b": 7.213, "c": 6.373, "beta": 109.15}, "sites": [["Lu", "2a", 0, 0, 0], ["Lu", "2e", 0.0655, 0.25, 0.5127], ["Lu", "2e", 0.5134, 0.25, 0.0568], ["Ir", "2d", 0.5, 0, 0.5], ["O", "2e", 0.146, 0.25, 0.872], ["O", "2e", 0.4047, 0.25, 0.3895], ["O", "2e", 0.8931, 0.25, 0.16], ["O", "4f", 0.1861, 0.539, 0.4603], ["O", "4f", 0.4164, 0.5346, 0.1698]], "relaxed_in": "r²SCAN", "before_relaxation": {"source": "a guess, made by putting other elements into another crystal's structure, and relaxing or resizing it with learned potentials", "space_group": "Cmcm", "cell": {"a": 10.16, "b": 7.269, "c": 7.185}, "sites": [["Lu", "4a", 0, 0, 0], ["Lu", "8g", 0.2267, 0.2887, 0.25], ["Ir", "4b", 0, 0.5, 0], ["O", "4c", 0, 0.4027, 0.25], ["O", "8g", 0.1355, 0.0201, 0.25], ["O", "16h", 0.1286, 0.3038, 0.5369]]}}, "values": {"formation_energy_eV_per_atom": -2.887, "energy_above_hull_meV_per_atom": 33, "cohesive_energy_eV_per_atom": 6.52, "band_gap_eV": 0.53, "gap_is_direct": false, "least_direct_gap_eV": 0.56, "density_g_per_cm3": 10.25, "volume_Å3_per_atom": 12.21, "magnetic_order": "antiferromagnetic", "kind_of_order_is_decided_in_this_method": true, "net_moment_μB_per_formula_unit": 0.0, "formation_energy_with_spin_orbit_eV_per_atom": -2.895, "band_gap_with_spin_orbit_eV": 0.6, "dimensions_of_bonding": 3, "is_polar": false, "nearest_neighbours_Å": {"Ir–O": 1.89, "Lu–O": 2.15}, "neighbours": {"Lu1": "8 O (6 at 2.27 to 2.46 and 2 at 2.79 Å) [distorted LuO₈ cube; 2 more O at 3.41 Å]", "Lu2": "7 O at 2.15 to 2.47 Å [distorted LuO₇ pentagonal bipyramid]", "Lu3": "7 O at 2.19 to 2.43 Å", "Ir": "6 O (2 at 1.89, 2 at 1.96 and 2 at 2.01 Å) [IrO₆ octahedron, angles 78 to 102°]", "O1 and O3": "4 Lu at 2.15 to 2.28 Å", "O2": "2 Ir at 1.96 Å (135° apart) and 2 Lu at 2.43 and 2.47 Å", "O4": "1 Ir at 1.89 Å and 3 Lu (1 at 2.22, 1 at 2.28 and 1 at 2.79 Å)", "O5": "1 Ir at 2.01 Å and 3 Lu (1 at 2.26, 1 at 2.32 and 1 at 2.46 Å)"}, "shortest_distances_of_other_pairs_Å": {"Lu–Ir": 3.26, "Lu–Lu": 3.56, "Ir–Ir": 3.61}, "lowest_mixture_of_other_formulas": [{"formula": "Lu6IrO12", "space_group": "R-3", "share_of_atoms": 0.864, "formation_energy_eV_per_atom": -3.231, "structure_is_by_analogy": true}, {"formula": "IrO2", "space_group": "P4_2/mnm", "share_of_atoms": 0.136, "formation_energy_eV_per_atom": -0.949, "structure_is_from": "the Materials Project"}], "energy_above_that_mixture_meV_per_atom": 33}, "notes_on_the_results": {"notes": ["A learned potential took the relaxation's first steps, and DFT finished it. Its relaxation looked for no distortion of lower symmetry, except any that an order of spins or orbitals brings. A separate calculation of its harmonic phonons, in the same method, gave an imaginary mode. That may mean that the crystal would distort at 0 K, but in a metal or a magnet it can also be only an error of that calculation. These values are for the structure as given.", "The crystal's relaxation began in space group Cmcm with 22 atoms in the primitive cell, and didn't keep that symmetry.", "Through its 8 O, Lu1 shares edges with 10 Lu and 2 Ir. Through their 7 O, Lu2 and Lu3 each share edges with 6 Lu and 2 Ir, and corners with 3 Lu and 2 Ir. Through its 6 O, Ir shares edges with 6 Lu, and corners with 4 Lu and 2 Ir (Ir–O–Ir 135°).", "Another structure of this formula, one built by analogy with a form of Sm₃IrO₇, in space group Amm2, lies 2 meV per atom below the crystal, which counts as a tie, and has nearly the same volume.", "The pattern of the opposed spins is in doubt, since the order that was lowest in rougher runs seems to lack a change of structure by which the ground state gained.", "Against the structure on which the magnetic orders were first compared, the lowest one's relaxation strains the crystal by up to 1.9% and shifts atoms by up to 0.16 Å.", "Spin–orbit coupling changes the gap by at most a third, and on average narrows the direct gaps by under a third of the least one, so the bands are taken not to be inverted by it.", "Without a U, the gap in r²SCAN of a compound with moments on an open d shell can be several times too narrow.", "By the formula's charges, its Ir has four 5d electrons, and in an octahedron spin–orbit coupling usually leaves such an ion with no moment (J = 0). So the real crystal may well have no moments on Ir, and no order of them. In our tests K₂OsBr₆ and Ba₂YIrO₆ kept their moments even with the coupling, though both are really non-magnetic (Warzanowski et al., doi:10.1103/PhysRevB.108.125120, 2023; and Hammerath et al., arXiv:1707.06027, 2017).", "The two runs' gaps are 0.60 eV with the coupling and 0.55 eV without it. The gap with the coupling is given as it stands, so its difference from the ground state's own gap includes the change of PAW data. The spins' common axis was held where it started, and another may be lower in energy.", "With spin–orbit coupling, Ir's spin density can point many ways within each atom, and r²SCAN has no unique form for that. The run with it takes the locally collinear form, which follows the spin's direction at each point. The gap and Ir's spin can depend strongly on that choice, and on the code. The projected form, which is the DFT code's default and takes only the spin along one axis, tends to give narrower gaps, and the multicollinear form wider ones. None is known to be the most accurate. We haven't tested this form's energies or densities of states against another code."]}, "run_times": {"relaxation_and_ground_state": ["The learned potential PET-MAD, first guess at the structure, which DFT may not use (22 atoms): 12 s on 4 vCPUs (Intel Xeon).", "r²SCAN single point, 2 runs (22 atoms): 20 s (128 k-points, light settings) and 21 s (48 k-points, spin-polarised) on 4 vCPUs (AMD EPYC).", "r²SCAN single point, 20 runs (spin-polarised): from 13 s (22 atoms, 144 k-points, light settings) to 2.1 min (44 atoms, 192 k-points) on 16 vCPUs, summing to 16 min.", "r²SCAN relaxation, 4 runs (spin-polarised): from 23 s (22 atoms, 144 k-points, 5 steps) to 4.1 min (44 atoms, 90 k-points, 12 steps) on 16 vCPUs (AMD EPYC), summing to 7.5 min.", "r²SCAN single point with band energies, 4 runs (44 atoms, 192 k-points, spin-polarised): from 79 s (bands at 15 k-points) to 2.9 min (bands at 108 k-points) on 16 vCPUs (AMD EPYC), summing to 7.3 min.", "r²SCAN single point with band energies (44 atoms, 24 k-points, bands at 15 k-points, spin-polarised): 41 s on 16 vCPUs (Intel Xeon).", "r²SCAN+SOC single point with band energies (44 atoms, 24 k-points, bands at 15 k-points, with a search for the band edges over many further k-points): 26 min on 16 vCPUs (Intel Xeon).", "Together these used 16 vCPU-hours."]}}